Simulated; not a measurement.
{"formula": "WMn2B", "space_group": "Cmcm", "property": "magnetic moments under pressure", "method": {"name": "r²SCAN, from cells of slightly less and more volume with the shape and atoms relaxed, at 0 K", "program": "dft", "known_error": "In our tests of r²SCAN on three strongly magnetic metals, the net moment's fall with pressure was within 12% of the measured one in two of them, but three times too small in YFe₂, and in 29 crystals whose d ln m/d ln V was 1 or more, another meta-GGA found no magnetic order in half, and typically differed by a factor of two in the rest."}, "notes": ["r²SCAN can give V, Cr or Mn moments that are too large, or that the real metal lacks, and may then make it far too soft. In one test, on ten metals in which a third or more of the atoms were of those elements and had at least 1 μB, three bulk moduli were 24 to 43% below the measured ones, and the rest within 18%.", "The values leave out spin–orbit coupling.", "The remaining notes are on the crystal's structure and ground state.", "r²SCAN can give a metal moments that are too large, or that the real one lacks, and can choose the wrong order."], "values": {"log_moment_slope_with_log_volume": 2.28, "hydrostatic_bulk_modulus_GPa": 252}, "structure": {"cell": {"a": 3.09, "b": 8.541, "c": 6.559}, "sites": [["W", "4c", 0, 0.058, 0.25], ["Mn", "8f", 0, 0.3538, 0.0538], ["B", "4c", 0, 0.7672, 0.25]], "relaxed_in": "r²SCAN", "starting_structure": "a calculated one, made by putting other elements into a structure from the Materials Project or the Crystallography Open Database and relaxing it with the learned potential PET-OMat"}, "ground_state": {"method": "r²SCAN", "program": "dft", "energy_above_hull_meV_per_atom": 68, "magnetic_order": "antiferromagnetic"}, "notes_on_the_results": {"notes": ["With 2% less and more volume (steps of 0.02 in ln V), and the shape and atoms relaxed, in the same magnetic order, the pressure changes by +5.27 and −4.81 GPa, which is a bulk modulus of 252 GPa. Each 1% of volume changes a by 0.38%, b by 0.30% and c by 0.32%.", "The integral of the spin density's size, which is 1.12 μB per atom, changes by −4.60% when squeezed and by +4.51% when stretched, so d ln m/d ln V is 2.28."]}, "run_times": {"this_property": ["r²SCAN relaxation in a fixed cell, 8 runs (16 atoms, 540 k-points, spin-polarised): from 24 s (2 steps) to 41 s (4 steps) on 16 vCPUs (AMD EPYC), summing to 4.4 min."]}}